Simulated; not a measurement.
{"formula": "Sr2ScNbO6", "space_group": "C2/m", "property": "large polarons", "method": {"name": "r²SCAN, by Fröhlich's model and Feynman's solution of it, from the band masses, the Born charges and the vibrations at Γ", "program": "dft", "known_error": "In our tests on six simple semiconductors and halides, the electrons' coupling lay within 20% of the value that follows from measurements in five (listed by Devreese, arXiv:cond-mat/0004497) and was half of it in CuCl (whose measured phonon we took from memory), and holes, edges of d or f bands and compounds of Pb, Bi or Po weren't tested."}, "notes": ["Masses are in electron masses, at the polar phonons' energy from each band edge, and α is the Fröhlich coupling. The model leaves out short-range forces, which can trap a carrier whatever its α.", "Here k is in the reciprocal vectors of the cell that is given.", "The remaining notes are on the crystal's structure and ground state.", "In a wide-gap oxide of Ti, V, Nb, Ta, Mo or W, the gap in r²SCAN is typically 0 to 15% below the measured edge of absorption, by our tests."], "structure": {"cell": {"a": 9.852, "b": 5.699, "c": 5.731, "beta": 125.46}, "sites": [["Sr", "4i", 0.2498, 0, 0.7438], ["Sc", "2a", 0, 0, 0], ["Nb", "2d", 0, 0.5, 0.5], ["O", "4i", 0.2569, 0, 0.1907], ["O", "8j", 0.0355, 0.2555, 0.2926]], "relaxed_in": "r²SCAN", "starting_structure": "a calculated one from the Open Quantum Materials Database"}, "values": {"electron_frohlich_coupling": 2.67, "electron_polaron_binding_meV": 212, "electron_polaron_mass_m_e": 1.7, "hole_frohlich_coupling": null, "hole_polaron_binding_meV": null, "hole_polaron_mass_m_e": null, "mean_longitudinal_polar_phonon_meV": 76}, "ground_state": {"method": "r²SCAN", "program": "dft", "energy_above_hull_meV_per_atom": 0, "magnetic_order": "none"}, "notes_on_the_results": {"notes": ["ε∞ is 4.51 and ε₀ is 41.3, and 1/ε∞ − 1/ε₀, as a mean over directions, is 0.197. The longitudinal polar modes that screen most lie between 52 and 93 meV.", "Electrons, at Γ: the conductivity mass is 0.83, and α uses ⟨√m⟩² = 1.0. Summed over the polar modes, α is 2.67, and with a mean phonon of 77 meV the length √(ħ/2mω) is 7.1 Å. The polaron is bound by 212 meV, and its mass is 1.7. With the band's anisotropy, the coupling adds to the polaron's mass, to first order, as α = 3.48 would in a round band. By direction and band, the masses run from about 0.47 to 11 or more, so one mass stands for them only roughly.", "Holes, at the zone-boundary point k = (1, 0, 0): the conductivity mass is 2.2, and α uses ⟨√m⟩² = 2.9. Summed over the polar modes, α is 4.57, and with a mean phonon of 77 meV the length √(ħ/2mω) is 4.1 Å. The polaron is bound by 374 meV, and its mass is 12. With the band's anisotropy, the coupling adds to the polaron's mass, to first order, as α = 6.13 would in a round band. By direction and band, the masses run from about 1.4 to 53 or more, so one mass stands for them only roughly. The polaron's mass is unsure, since at so strong a coupling it rises steeply with any error in α, and the carrier may trap itself. Many carriers would lie further from the edge than the band was followed, so the conductivity mass and the polaron's mass are rough. None of these numbers for the holes counts as a value, since in r²SCAN another valley at the zone-boundary point k = (0.5, 0.5, −0.5), or a flat stretch of the band, lies within 0.05 eV of their edge, and the model leaves that out.", "Each band within 0.12 eV of an edge is calculated out to 0.4 Å⁻¹ from it, and interpolated smoothly between the calculated directions. The conductivity mass is from the carriers' mean squared speed in those bands, by Boltzmann's weights. Their kT is set to two fifths of the phonons' energy, so that a parabolic band's current would be carried at that energy.", "For the coupling and the range of masses, a band is taken as a parabola in each direction, which understates α and the polaron's mass where it flattens further out. Where it doesn't reach the phonons' energy, the parabola is fitted where it comes nearest to that, and is rough. In the coupling, a split-off band counts by its Boltzmann factor at 300 K, or is left out if it's over 0.04 eV away and flat in some direction. A polaron's mass is the conductivity mass times the factor that Feynman's whole solution gives for the ellipsoid that best fits its band."]}, "run_times": {"this_property": ["r²SCAN DFPT Γ-point phonons, permittivity and Born charges with their ground state (10 atoms, 4×4×4 k-mesh, further k-points of its own for the field's response): 16 s on 16 vCPUs (AMD EPYC).", "r²SCAN single point with band energies, 5 runs (10 atoms, 4×4×4 k-mesh): from 7 s (bands at 7 k-points) to 11 s (bands at 105 k-points) on 4 vCPUs (AMD EPYC), summing to 43 s.", "r²SCAN single point with band energies (10 atoms, 4×4×4 k-mesh, bands at 169 k-points): 10 s on 4 vCPUs (Intel Xeon).", "Together these used 7.8 vCPU-minutes."]}}